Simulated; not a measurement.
{"series": "Capture at the (+3/+2) level of Ca_Al in α-Al₂O₃, alone and with a neighbouring defect", "what_changes": "the neighbour", "about": "These values are gathered from the members' own records, and the series may have further members that aren't given here. A pair of members is compared in the methods that have both. The methods disagree on it if two put it in opposite orders, each by more than any stated margin, and it's otherwise too close to tell if one is within that margin. Signs are counted likewise. A percentage is null where the mean size is within the margin. Agreement between methods doesn't show that they're right.", "quantities": [{"quantity": "the level above the valence band, in eV", "methods_and_checks": ["DFT, in supercells of 120 to 224 sites, with the screened hybrid HSE06, r²SCAN with 1/ε∞ of exact exchange (DD-r²SCAN), the middle-range hybrid HISS and plain r²SCAN. Each has its own band edges and its own curves, along the line between the two charges' minima. A small v is a vacancy. HSE06's levels passed their lab check, missing 55 measured ones, mostly in Si, Ge and GaN, by 0.13 eV on average (10% of the gap), while HISS's and r²SCAN's failed it. HSE06's differences within a host missed by 0.14 eV, nearly their own mean size, its only three in oxides were about 0.4 eV too shallow, and no gate oxide or silicon nitride was checked."], "members": [{"member": "C_Al–Ca_Al", "note": "Its own record has further notes. It's outside the gap in r²SCAN. The search for starts, in HSE06 or r²SCAN, met a state well under its own lowest C_Al–Ca_Al(+3), at this charge or another, in which the host had rearranged further or another defect had formed. That state wasn't taken as a start. The search for starts, in HSE06 or r²SCAN, met a state well under its own lowest C_Al–Ca_Al(+2), at this charge or another, in which the host had rearranged further or another defect had formed. That state wasn't taken as a start.", "HSE06": 0.14, "DD-r²SCAN": 1.09, "HISS": 0.55}, {"member": "Ca_Al–N_O", "note": "+2 is never the stable charge. Its own record has further notes. In Ca_Al–N_O(+3), N has left its site. In Ca_Al–N_O(+2), N has left its site. Its +3 is a form that was reached from a neighbouring charge, 2.05 eV (25% of the gap) under the search's, and other members may have such a form uncounted. The search for starts, in HSE06 or r²SCAN, met a state well under its own lowest Ca_Al–N_O(+3), at this charge or another, in which the host had rearranged further or another defect had formed. That state wasn't taken as a start."}, {"member": "Ca_Al–Cu_i", "note": "Its own record has further notes. It's outside the gap in r²SCAN.", "HSE06": 0.26, "DD-r²SCAN": 1.2, "HISS": 0.66, "r²SCAN": -0.35}]}, {"quantity": "the mean of the two charges' relaxation energies, in eV", "methods_and_checks": ["DFT, in supercells of 120 to 224 sites, with the screened hybrid HSE06, r²SCAN with 1/ε∞ of exact exchange (DD-r²SCAN), the middle-range hybrid HISS and plain r²SCAN. Each has its own band edges and its own curves, along the line between the two charges' minima. A small v is a vacancy. These missed their lab check: 20 in HSE06, mostly in GaN, were too large by 0.17 eV on average (53% of their mean), as an offset and not a factor, though changes within a host were good to 28%."], "members": [{"member": "C_Al–Ca_Al", "note": "Its own record has further notes. HSE06's and r²SCAN's rest on an extended curve.", "DD-r²SCAN": 1.69, "HISS": 1.69, "r²SCAN": 0.75}, {"member": "Ca_Al–N_O", "note": "+2 is never the stable charge. Its own record has further notes. In Ca_Al–N_O(+3), N has left its site. In Ca_Al–N_O(+2), N has left its site. Its +3 is a form that was reached from a neighbouring charge, 2.05 eV (25% of the gap) under the search's, and other members may have such a form uncounted. HSE06's and r²SCAN's rest on an extended curve."}, {"member": "Ca_Al–Cu_i", "note": "Its own record has further notes. HSE06's and r²SCAN's rest on an extended curve. In HSE06, DD-r²SCAN, HISS and r²SCAN Ca_Al–Cu_i(+2) changes its electronic state on the way to the conduction band, probably as its remaining hole hops to the carrier's atom.", "HSE06": 1.49, "DD-r²SCAN": 1.71, "HISS": 1.71, "r²SCAN": 1.03}]}, {"quantity": "the classical barrier to capturing a hole, in eV, where the level is in the gap and the curves give one under 2.5", "methods_and_checks": ["DFT, in supercells of 120 to 224 sites, with the screened hybrid HSE06, r²SCAN with 1/ε∞ of exact exchange (DD-r²SCAN), the middle-range hybrid HISS and plain r²SCAN. Each has its own band edges and its own curves, along the line between the two charges' minima. A small v is a vacancy. These missed their lab check: half of 16 in HSE06 were 0.12 to 2.3 eV where the measured activation energy is under 0.09, so a high one doesn't show that the real capture is slow."], "members": [{"member": "C_Al–Ca_Al", "note": "Its own record has further notes.", "DD-r²SCAN": 0.04}, {"member": "Ca_Al–N_O", "note": "+2 is never the stable charge. Its own record has further notes. In Ca_Al–N_O(+3), N has left its site. In Ca_Al–N_O(+2), N has left its site. Its +3 is a form that was reached from a neighbouring charge, 2.05 eV (25% of the gap) under the search's, and other members may have such a form uncounted. r²SCAN's rests on an extended curve.", "DD-r²SCAN": 0.0}, {"member": "Ca_Al–Cu_i", "note": "Its own record has further notes.", "DD-r²SCAN": 0.02}]}]}